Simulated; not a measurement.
{"formula": "SnS2", "space_group": "P-3m1", "property": "point defect", "of": {"defect": "interstitial S"}, "method": {"name": "HSE06 supercell at one k-point, with the atoms held where r²SCAN+rVV10 left them after a search in PBEsol, and corrected for its size", "program": "VASP 6.6.1, with our DFT code for the band gap and the permittivities, and pydefect 0.10.1 for the correction", "known_error": "This sort of defect wasn't checked systematically, but donors' levels deeper than 0.1 eV were 0.3 eV from measured ones on average, and anion vacancies' 0.5 eV."}, "notes": ["Charges from +4 to −2 were calculated, in a supercell of 54 atoms whose images lie 11.0 Å apart. There, at one mean-value k-point, away from Γ, VASP relaxed 28 defect structures with PBEsol, and then, with r²SCAN+rVV10, the best at each charge that the defect held. A relaxation stops, often at its first step in the second functional, once it is predicted to gain under 4 meV more in the first or 8 meV in the second, and that gain is counted. One that runs out of steps may have up to 50 meV left. The size correction (after Kumagai and Oba) uses a static permittivity of 5.6 to 17.0 by axis.", "The search stops at a charge of +4, though the defect has more electrons to lose. So a level may be missing where the Fermi level is low.", "Only the nearest neighbours are listed, so longer bonds may be left out.", "The remaining notes are on the crystal's structure and ground state.", "The gap in r²SCAN+rVV10 is typically 20 to 30% too narrow, by our tests."], "values": {"host_band_gap_eV": 2.32, "stable_charges": [4, 2, 0], "further_charges_may_be_stable": true, "transition_levels": [{"charges": "+4/+2", "above_valence_band_eV": 0.82, "below_conduction_band_eV": 1.5}, {"charges": "+2/0", "above_valence_band_eV": 1.14, "below_conduction_band_eV": 1.18}]}, "structure": {"cell": {"a": 3.661, "c": 5.965}, "sites": [["Sn", "1a", 0, 0, 0], ["S", "2d", "1/3", "2/3", 0.2455]], "relaxed_in": "r²SCAN+rVV10", "starting_structure": "a measured one from the Crystallography Open Database"}, "ground_state": {"method": "r²SCAN+rVV10", "program": "our DFT code", "energy_above_hull_meV_per_atom": 0, "magnetic_order": "none"}, "notes_on_the_results": {"notes": ["VASP then ran HSE06 on five of the defect's structures and on the perfect cell, with the atoms held. Those are the states that were stable in r²SCAN or might become so, and the hybrid hasn't tested any other charge. The valence-band top is the perfect cell's highest level, moved by r²SCAN's step from its k-point to the true top, and the gap of 2.3 eV is HSE06's by our DFT code. These values leave out spin–orbit coupling, which hardly changes the ground state's gap.", "As the Fermi level rises through the gap, the defect's charge goes from +4 to +2, then 0. (+4/+2) lies 0.82 eV above the valence-band top and 1.50 eV below the conduction-band bottom. It takes more than one electron at once, but there the charge +3 lies 0.09 eV higher, so near that a negative U isn't shown. (+2/0) lies 1.14 eV above the valence-band top and 1.18 eV below the conduction-band bottom. It takes more than one electron at once (negative U), and there the charge +1 lies 0.35 eV higher. No negative state was found to be stable in the gap.", "Counting from the valence-band top, the study from r²SCAN+rVV10's energies, in the same gap, has (+4/+2) at 0.82 eV; (+2/0) at 1.12 eV.", "At a charge of 0, it has 1 S at 2.00 Å and 1 Sn at 2.44 Å. At a charge of +2, it has 2 S at 2.03 to 2.07 Å. At a charge of +4, it has 3 S at 2.03 to 2.15 Å."]}, "run_times": {"this_property": ["Our DFT code, r²SCAN single point, 2 runs (3 atoms): 3 s (196 k-points) and 4 s (700 k-points) on 4 vCPUs.", "Our DFT code, r²SCAN single point with band energies, 4 runs (3 atoms): from 3 s (196 k-points, bands at 32 k-points) to 7 s (288 k-points, bands at 4 k-points) on 4 vCPUs, summing to 18 s.", "Our DFT code, HSE06 single point with band energies (3 atoms, 196 k-points, bands at 3 k-points): 13 s on 16 vCPUs (AMD EPYC).", "Our DFT code, r²SCAN DFPT Γ-point phonons, permittivity and Born charges with their ground state (3 atoms, 243 k-points, further k-points of its own for the field's response): 20 s on 4 vCPUs (AMD EPYC).", "pydefect, finite-size charge corrections, 31 runs: 2 to 3 s each on 4 vCPUs, summing to 83 s.", "Its runs, timed or not, include those on the perfect crystal, and the semilocal search for the defect's structures."]}}